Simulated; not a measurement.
{"material": "amorphous SiO₂/largely crystalline HfO₂ with an oxide layer of 75% Tm and 25% C", "family": "dipole layers between amorphous silica and largely crystalline hafnia", "design": {"dopant": "Tm", "codopant": "C", "share": 25}, "added_cations_1e14_per_cm2": {"C": 1.81, "Tm": 5.44}, "method": "Learned potentials made this structure. NEP89 quenched the two films, and PET-MAD relaxed them, and then, with every mass set to 25 u, melted the middle of the stack at 5000 K, held it at 3200 K for 4.5 ps, cooled it to 1400 K in 9 ps and then to 100 K, and relaxed it. r²SCAN in our DFT code at 500 eV (PAW, Γ point, dipole correction) then relaxed it for up to 12 steps, towards 0.12 eV/Å. Atoms tagged 0 stayed where the potentials put them, and those tagged 2 moved as one body. The undoped stacks' and crystalline oxides' values were calculated beforehand in our DFT code, with the same PAW files. A threshold shift is the vacuum step of a blank, which is the same stack with a layer of HfO₂, less this stack's. The learned potential is poor for open 4f shells, so it melted Lu in place of Tm, and only the DFT relaxation tells the two apart. There Tm is trivalent, with its 4f electrons held in the core, so their levels are left out of the gap. In trials with C alone, no chain of bonds joined the silica to the hafnia in 12 of 16 cells. The shift of such a cell is that of two separate faces with the oxide between them, and not of a bonded gate stack. About half of the carbon was free CO₂.", "check_against_measurements": "This method missed its check: for six elements, differences between mean shifts were 0.32 V off, where 0.25 was allowed and predicting no change gives 0.44. That supports a large change's direction, and not its size. The other quantities are unchecked. No measured shift was compared for C. No measured shift was compared for Tm.", "limits": "There is no silicon channel, gate metal or fixed charge, and the layer was put at the interface by hand. The potentials have no explicit long-range electrostatics. PET-MAD's energies favour large dipoles more than r²SCAN's do, so it probably exaggerates differences between layers. The slab's free faces can set its gap. The melt's height is fixed by an assumed volume for each oxide, which the added thickness mostly repeats.", "note": "This is one small glass. Its step scatters from glass to glass by 0.6 to 1.2 V, depending on the layer, so only the mean of many is a prediction. A state's shares are as our DFT code divides it among the atoms, and another division would give other shares.", "caution": "Some of these results are doubtful; see the notes after them.", "zero_of_the_shifts": "The blank only adds HfO₂ to HfO₂, which should shift nothing, yet its vacuum step lies 0.26 ± 0.05 V from that of the stack with no layer, for an unknown cause. So the zero of these shifts is unsure by about that much, and those from the blank were mostly more negative than the measured ones.", "threshold_shift_of_all_cells_V": {"mean": -0.318, "standard_error": 0.092, "cells": 124, "mean_from_the_stack_with_no_layer": -0.047}, "left_out_of_the_mean_because": "the gap was under 0.2 eV", "r2SCAN": {"vacuum_step_hafnia_less_silica_eV": -1.873, "slab_gap_eV": 0.035, "highest_filled_state_shares": {"O": 0.95, "Si": 0.02, "Hf": 0.01, "Tm": 0.01, "C": 0.0}, "lowest_empty_state_shares": {"O": 0.95, "Si": 0.01, "Hf": 0.03, "Tm": 0.01, "C": 0.0}, "threshold_shift_V": -0.022, "largest_force_left_eV_per_angstrom": 0.091, "dopants": {"C": {"effective_coordination_number": 2.0, "oxygen_bond_angstrom": 1.203, "share_of_its_oxygens_on_Si": 0.0, "share_of_its_oxygens_on_Hf": 0.25}, "Tm": {"effective_coordination_number": 5.38, "oxygen_bond_angstrom": 2.208, "share_of_its_oxygens_on_Si": 0.44, "share_of_its_oxygens_on_Hf": 0.56}}, "Si_O_Si_bridges": 41, "oxygens_on_one_Si": 14, "O_O_bonds": 0}, "structure_from_the_learned_potentials": {"cell_angstrom": [10.5, 10.5, 29.0], "elements": "O O O O Si Si O Si Si Si Si O O Si O O O O Si O O O Si O O O Si Si O Si Si Si Si O O O O Si O O O Si O Si O O O O Si O O O O O O Si Si O Si O O O O O Si O O O O Si O O Hf O O O O O O O O O O O O O O Hf O Hf O Hf O O Hf O O O O O Hf Hf O Hf O O O O O Hf O Hf Hf Hf O Hf O Hf O Hf O O O O O O Hf Hf Hf O Hf O O O Hf Hf Hf O O O O Hf Hf O O O O Tm O Tm Tm Tm O O C O C O O Tm Tm O O O O", "tags": "111001101011111101001001001001000101011101111011100000110100111010100101112111121122211222112212121121212222222112221212121211122212112121121112111111111111111111111", "positions_angstrom": [[1.548, 3.33, 13.846], [10.14, 8.932, 12.42], [8.962, 7.346, 10.798], [1.158, 9.436, 7.116], [10.282, 9.322, 7.922], [1.466, 10.008, 15.449], [4.141, 3.701, 13.367], [3.871, 9.848, 6.43], [3.059, 3.409, 14.54], [7.702, 5.45, 6.381], [3.701, 0.269, 9.335], [3.81, 6.825, 10.624], [1.62, 5.194, 11.042], [7.756, 6.622, 11.644], [3.101, 1.486, 12.029], [8.046, 3.439, 10.063], [6.388, 6.367, 6.182], [1.732, 2.86, 10.046], [8.786, 3.986, 8.774], [4.925, 8.612, 6.26], [10.276, 4.485, 9.184], [4.45, 1.598, 8.751], [5.206, 7.167, 6.943], [0.475, 1.438, 11.868], [5.641, 7.363, 8.508], [8.546, 9.056, 5.342], [2.345, 6.612, 11.377], [4.771, 2.083, 7.238], [7.656, 3.997, 5.647], [1.312, 4.358, 9.695], [1.164, 9.407, 5.504], [3.706, 4.853, 7.838], [9.131, 0.048, 5.745], [4.808, 4.974, 9.046], [3.899, 6.18, 6.902], [7.465, 9.904, 11.49], [9.299, 10.493, 7.374], [7.923, 3.609, 11.656], [4.194, 9.629, 13.013], [4.473, 7.075, 15.681], [9.624, 7.906, 7.461], [10.27, 8.331, 10.898], [2.44, 6.655, 12.993], [5.628, 3.054, 13.296], [4.656, 10.452, 10.626], [0.422, 7.996, 5.096], [2.185, 0.418, 9.899], [6.469, 6.353, 10.692], [5.164, 6.406, 9.77], [3.931, 3.467, 7.006], [6.352, 2.299, 7.106], [4.395, 0.877, 6.195], [0.125, 0.099, 5.038], [2.744, 9.601, 5.245], [9.849, 6.799, 14.115], [1.811, 1.553, 11.026], [9.46, 7.758, 5.826], [1.266, 7.694, 10.806], [7.792, 2.586, 6.452], [8.871, 6.288, 5.606], [8.413, 5.134, 12.047], [8.982, 9.275, 14.871], [7.294, 7.123, 13.081], [8.246, 1.367, 5.463], [4.381, 0.473, 12.195], [8.867, 2.793, 7.664], [7.018, 6.054, 16.188], [2.251, 5.004, 8.537], [7.91, 5.144, 7.987], [10.035, 8.427, 13.991], [3.472, 9.816, 8.018], [10.249, 9.301, 9.56], [10.377, 2.082, 13.699], [10.182, 9.116, 19.306], [1.518, 9.537, 23.959], [9.014, 1.482, 15.275], [4.09, 7.946, 18.01], [1.032, 2.406, 16.661], [3.696, 6.156, 20.259], [6.761, 6.038, 23.962], [3.182, 9.534, 20.312], [0.885, 9.978, 16.909], [1.833, 7.786, 22.142], [9.576, 9.542, 23.909], [9.573, 6.046, 23.916], [6.339, 1.539, 16.544], [3.076, 2.522, 20.304], [5.614, 0.789, 23.53], [4.363, 4.296, 21.949], [8.205, 6.042, 22.44], [5.623, 9.887, 19.474], [4.244, 4.263, 19.702], [4.363, 0.789, 21.944], [7.089, 4.291, 22.146], [6.031, 7.641, 16.958], [7.088, 0.79, 22.146], [0.884, 0.907, 19.445], [4.319, 6.049, 23.907], [8.406, 6.02, 20.28], [6.488, 3.7, 14.548], [5.617, 4.29, 23.534], [4.564, 0.637, 16.319], [7.087, 7.791, 22.148], [1.799, 2.44, 18.474], [1.836, 0.789, 22.142], [9.615, 0.79, 21.956], [9.575, 2.54, 23.911], [6.762, 9.541, 23.962], [1.834, 4.293, 22.136], [2.951, 9.538, 22.426], [4.32, 9.541, 23.899], [9.433, 0.526, 19.724], [4.612, 0.976, 19.844], [0.371, 0.788, 23.537], [9.614, 4.293, 21.957], [5.613, 7.79, 23.534], [8.158, 3.869, 17.769], [0.371, 4.289, 23.537], [9.717, 4.047, 15.058], [0.368, 7.787, 23.54], [5.042, 5.044, 17.945], [1.517, 6.035, 23.96], [8.093, 9.591, 20.373], [1.518, 2.542, 23.953], [2.697, 4.226, 18.423], [3.105, 9.835, 15.562], [7.933, 10.398, 16.263], [2.954, 6.04, 22.428], [8.203, 9.54, 22.438], [4.32, 2.541, 23.898], [8.935, 4.174, 19.618], [6.762, 2.54, 23.958], [6.461, 7.354, 19.015], [3.512, 0.952, 18.056], [8.205, 2.54, 22.436], [4.753, 8.071, 19.862], [2.952, 2.542, 22.424], [5.547, 2.685, 19.429], [8.431, 2.409, 20.334], [9.616, 7.787, 21.956], [1.002, 0.629, 14.43], [9.606, 2.73, 16.742], [8.503, 7.906, 19.281], [4.363, 7.789, 21.946], [5.466, 1.414, 13.051], [0.907, 6.05, 16.616], [3.714, 2.213, 15.432], [3.224, 6.024, 17.208], [0.047, 3.484, 18.787], [3.497, 8.136, 14.184], [0.903, 5.347, 14.553], [6.301, 3.835, 16.762], [8.768, 2.67, 12.605], [8.865, 0.98, 17.821], [7.57, 0.319, 10.849], [9.831, 6.563, 18.118], [0.523, 6.622, 17.715], [7.959, 8.705, 17.456], [1.113, 8.576, 14.627], [1.659, 9.414, 18.747], [7.98, 5.584, 14.399], [5.961, 9.549, 16.055], [2.848, 4.759, 15.428], [6.334, 3.563, 11.933], [1.476, 7.188, 18.369]]}, "structure_after_r2SCAN": {"cell_angstrom": [10.5, 10.5, 29.0], "elements": "O O O O Si Si O Si Si Si Si O O Si O O O O Si O O O Si O O O Si Si O Si Si Si Si O O O O Si O O O Si O Si O O O O Si O O O O O O Si Si O Si O O O O O Si O O O O Si O O Hf O O O O O O O O O O O O O O Hf O Hf O Hf O O Hf O O O O O Hf Hf O Hf O O O O O Hf O Hf Hf Hf O Hf O Hf O Hf O O O O O O Hf Hf Hf O Hf O O O Hf Hf Hf O O O O Hf Hf O O O O Tm O Tm Tm Tm O O C O C O O Tm Tm O O O O", "tags": "111001101011111101001001001001000101011101111011100000110100111010100101112111121122211222112212121121212222222112221212121211122212112121121112111111111111111111111", "positions_angstrom": [[1.552, 3.405, 13.709], [10.15, 8.978, 12.311], [8.962, 7.351, 10.731], [1.158, 9.436, 7.116], [10.282, 9.322, 7.922], [1.432, 10.045, 15.285], [4.132, 3.819, 13.257], [3.871, 9.848, 6.43], [3.044, 3.52, 14.416], [7.702, 5.45, 6.381], [3.717, 0.265, 9.314], [3.796, 6.825, 10.598], [1.608, 5.159, 11.036], [7.759, 6.646, 11.571], [3.098, 1.502, 12.017], [7.992, 3.439, 10.024], [6.388, 6.367, 6.182], [1.785, 2.846, 9.987], [8.786, 3.986, 8.774], [4.925, 8.612, 6.26], [10.269, 4.459, 9.218], [4.45, 1.598, 8.751], [5.206, 7.167, 6.943], [0.471, 1.476, 11.779], [5.641, 7.363, 8.508], [8.546, 9.056, 5.342], [2.317, 6.596, 11.289], [4.771, 2.083, 7.238], [7.656, 3.997, 5.647], [1.315, 4.338, 9.67], [1.164, 9.407, 5.504], [3.706, 4.853, 7.838], [9.131, 0.048, 5.745], [4.805, 4.965, 9.047], [3.899, 6.18, 6.902], [7.544, 9.963, 11.264], [9.299, 10.493, 7.374], [7.887, 3.642, 11.596], [4.313, 9.706, 12.98], [4.459, 7.152, 15.531], [9.624, 7.906, 7.461], [10.267, 8.336, 10.817], [2.375, 6.688, 12.91], [5.608, 3.149, 13.247], [4.692, 10.486, 10.607], [0.422, 7.996, 5.096], [2.208, 0.382, 9.905], [6.451, 6.35, 10.679], [5.156, 6.4, 9.746], [3.931, 3.467, 7.006], [6.352, 2.299, 7.106], [4.395, 0.877, 6.195], [0.125, 0.099, 5.038], [2.744, 9.601, 5.245], [9.809, 6.866, 13.994], [1.837, 1.555, 10.97], [9.46, 7.758, 5.826], [1.241, 7.658, 10.703], [7.792, 2.586, 6.452], [8.871, 6.288, 5.606], [8.41, 5.155, 11.994], [8.985, 9.377, 14.712], [7.305, 7.168, 13.008], [8.246, 1.367, 5.463], [4.423, 0.548, 12.143], [8.867, 2.793, 7.664], [7.014, 6.136, 16.082], [2.251, 5.004, 8.537], [7.91, 5.144, 7.987], [10.011, 8.481, 13.86], [3.472, 9.816, 8.018], [10.251, 9.347, 9.546], [10.365, 2.173, 13.572], [10.128, 9.296, 19.197], [1.54, 9.716, 23.722], [8.996, 1.587, 15.114], [4.06, 8.164, 17.827], [1.021, 2.461, 16.45], [3.666, 6.333, 20.011], [6.782, 6.217, 23.725], [3.299, 9.75, 20.047], [0.855, 9.997, 16.756], [1.854, 7.965, 21.905], [9.598, 9.72, 23.672], [9.594, 6.224, 23.68], [6.331, 1.575, 16.41], [3.159, 2.634, 20.064], [5.635, 0.968, 23.293], [4.385, 4.475, 21.712], [8.227, 6.221, 22.203], [5.781, 10.01, 19.689], [4.244, 4.432, 19.487], [4.384, 0.968, 21.707], [7.11, 4.47, 21.909], [6.025, 7.722, 16.744], [7.109, 0.969, 21.909], [0.926, 1.028, 19.207], [4.34, 6.228, 23.67], [8.391, 6.177, 20.045], [6.457, 3.766, 14.511], [5.639, 4.469, 23.297], [4.568, 0.697, 16.06], [7.109, 7.969, 21.911], [1.832, 2.562, 18.215], [1.858, 0.968, 21.905], [9.637, 0.969, 21.719], [9.596, 2.719, 23.674], [6.783, 9.719, 23.725], [1.855, 4.471, 21.899], [2.972, 9.717, 22.189], [4.342, 9.72, 23.662], [9.471, 0.79, 19.499], [4.651, 1.154, 19.603], [0.392, 0.967, 23.3], [9.636, 4.471, 21.72], [5.634, 7.968, 23.297], [8.175, 3.988, 17.597], [0.393, 4.468, 23.3], [9.726, 4.128, 14.884], [0.39, 7.966, 23.303], [5.035, 5.283, 17.801], [1.539, 6.214, 23.723], [8.057, 9.794, 20.054], [1.539, 2.721, 23.716], [2.701, 4.356, 18.223], [3.065, 9.909, 15.384], [7.917, 10.51, 16.055], [2.975, 6.219, 22.192], [8.225, 9.719, 22.201], [4.342, 2.72, 23.661], [8.996, 4.349, 19.411], [6.783, 2.719, 23.721], [6.459, 7.529, 18.822], [3.57, 0.981, 17.843], [8.227, 2.719, 22.199], [4.761, 8.157, 19.663], [2.974, 2.72, 22.187], [5.54, 2.864, 19.002], [8.439, 2.588, 20.098], [9.637, 7.966, 21.719], [0.937, 0.671, 14.295], [9.599, 2.858, 16.552], [8.501, 8.012, 19.014], [4.384, 7.967, 21.709], [5.459, 1.504, 13.043], [0.878, 6.17, 16.417], [3.701, 2.337, 15.322], [3.186, 6.178, 17.051], [0.088, 3.577, 18.592], [3.477, 8.19, 14.021], [0.928, 5.466, 14.327], [6.236, 3.85, 16.752], [8.717, 2.666, 12.522], [8.871, 1.108, 17.616], [7.656, 0.384, 10.623], [9.801, 6.68, 17.905], [0.497, 6.75, 17.494], [7.958, 8.812, 17.241], [1.093, 8.611, 14.491], [1.684, 9.525, 18.585], [7.978, 5.593, 14.312], [5.957, 9.618, 15.836], [2.823, 4.866, 15.302], [6.304, 3.645, 11.887], [1.429, 7.332, 18.164]]}, "notes_on_the_results": {"known_limit": "Where our DFT code holds a lanthanide's 4f shell in the core, it uses pslibrary's PAW files with an added f projector. That projector was set by agreement with VASP, so a repeat in VASP isn't wholly independent. "}, "run_times": ["melt and quench of 2 cells with the learned potential PET-MAD, 64 runs (165 atoms): 2,733 to 6,020 s each on 4 vCPUs (AMD EPYC).", "r²SCAN relaxation in our DFT code, 126 runs (165 atoms): 150 to 1,183 s each on 16 vCPUs (AMD EPYC, Intel Xeon).", "HSE06 single point in our DFT code, 4 runs (165 atoms): 540 to 1,807 s each on 16 vCPUs (AMD EPYC, Intel Xeon)."]}